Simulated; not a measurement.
{"formula": "Er", "space_group": "P6_3/mmc", "property": "the elastic constants, and the bulk, shear and Young's moduli, in HSE06+D3", "method": {"name": "small strains in HSE06, starting from the crystal as relaxed in HSE06+D3", "program": "dft", "run_in": "HSE06+D3", "as_run": ["There are no reliable elastic constants in HSE06+D3. The change in r²SCAN's energies between the two k-meshes doesn't fit a stress that is linear in the strain, so it can't correct for the coarse k-mesh."], "in_general": "The crystal is relaxed in HSE06, with D3 dispersion if its ground state is in HSE06+D3 or has layers, chains or molecules, and strained slightly along each independent direction, in its magnetic order. Each cell's atoms are relaxed on a coarse k-mesh, and r²SCAN's change of stress on a fine one corrects for that, except in magnetic, correlated or nearly gapless insulators. The moduli are Hill's means at 0 K. The DFT code relaxes the crystal and each strained cell's atoms, and gives the stresses. Our own scripts combine them and fit the constants.", "caveats": ["Our PAW files hold the 4f electrons of Er in the core, as those of a trivalent ion, so its 4f moments and levels are left out unless a method treats that shell by name."]}, "caution": "Some of these results are doubtful; see the notes after them.", "values": {"bulk_modulus_in_HSE06+D3_in_GPa": null, "shear_modulus_in_HSE06+D3_in_GPa": null, "Young's_modulus_in_HSE06+D3_in_GPa": null}, "structure": {"cell": {"a": 3.504, "c": 5.605}, "sites": [["Er", "2c", "1/3", "2/3", 0.25]], "relaxed_in": "HSE06+D3", "starting_structure": "a measured one from the Crystallography Open Database"}, "notes_on_the_results": {"notes": ["There are no reliable elastic constants in HSE06+D3. The change in r²SCAN's energies between the two k-meshes doesn't fit a stress that is linear in the strain, so it can't correct for the coarse k-mesh.", "A linear fit to the stresses all the same gives, in GPa, C₁₁ = 101, C₁₂ = 33.0, C₁₃ = 14.7, C₃₃ = 106, C₄₄ = 37.7 (atoms relaxed under strains of about 2%, x along a and y in the plane of a and b). Hill's mean of those gives a bulk modulus of 48.0 GPa and a shear modulus of 37.9 GPa. These numbers may be far off, and don't count as results."]}, "run_times": {"this_calculation": ["r²SCAN+rVV10 relaxation in a fixed cell for the elastic constants, 5 runs (2 atoms, 7,935 k-points, spin-polarised): from 23 s (1 step) to 2.3 min (3 steps) on 16 vCPUs, summing to 5.4 min.", "HSE06+D3 relaxation in a fixed cell for the elastic constants, 5 runs (2 atoms, 847 k-points, spin-polarised): from 2.8 min to 14 min (both of those: 1 step) on 16 vCPUs, summing to 34 min.", "r²SCAN+rVV10 single point for the elastic constants, 15 runs (2 atoms, spin-polarised): from 10 s (847 k-points) to 67 s (7,935 k-points) on 4 vCPUs, summing to 6.7 min.", "r²SCAN+rVV10 single point for the elastic constants, 2 runs (2 atoms, 7,935 k-points, spin-polarised): 75 s to 1.8 min each on 16 vCPUs.", "HSE06+D3 single point for the elastic constants, 2 runs (2 atoms, 1,176 k-points, spin-polarised): 3.7 to 4.3 min each on 16 vCPUs (AMD EPYC).", "HSE06+D3 single point for the elastic constants, unfinished (2 atoms, 1,176 k-points, spin-polarised): 5.0 h on 16 vCPUs (Intel Xeon).", "Together these used 94 vCPU-hours."]}}